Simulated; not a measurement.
{"formula": "InAl3As4", "space_group": "P-43m", "property": "a dopant's or impurity's charge states, levels and formation energy", "of": {"defect": "Ru on In's site"}, "series": ["Guests on In's site in InAl3As4 (P-43m)", "Ru on In's site in different crystals"], "results": {"r²SCAN": {"method": {"name": "r²SCAN supercell at one k-point, searched from several starting structures in PBEsol, corrected for its size, and set against HSE06's band edges, with the energies of the states that are stable or nearly so from a larger supercell of 96 atoms", "program": "VASP 6.6.1 for the supercells and the alignment of the band edges, and our DFT code for the host's permittivities, gap in HSE06 and competing phases, with our own scripts for the search, the relaxations and the size correction", "known_error": "As it's run here, against 33 measured levels of 4d and 5d metals on a site (21 in Si or Ge), this method was 0.18 eV off on average, or 14% of the gap (35% at worst), and mostly too high, where guessing mid-gap is 26% off. Any that it didn't find in the gap (5) count as at its edge. That passed our mark. The tests of the method as it's run here weren't blind: the calculation, and our rules for which values count, were refined after results on those cases had been seen, though nothing was fitted to them. Formation energies were checked only for 8 interstitial 3d metals in Si, and were 0.43 eV (16%) from measured ones on average, and mostly too low.", "formation_energies": "They are VASP's, all lowered by 0.01 eV, which is our DFT code's difference from it on single points at a charge of 0, each with its own elements. That is because VASP's PAW files here are lighter."}, "values": {"host_band_gap_in_HSE06_eV": 2.15, "stable_charges": [1, 0, -1, -2], "transition_levels": [{"charges": "+1/0", "above_valence_band_eV": 0.94, "below_conduction_band_eV": 1.21}, {"charges": "0/-1", "above_valence_band_eV": 1.55, "below_conduction_band_eV": 0.6}, {"charges": "-1/-2", "above_valence_band_eV": 1.9, "below_conduction_band_eV": 0.26}], "formation_energy_with_fermi_level_at_valence_band_top_eV": {"+2": 2.12, "+1": 1.73, "0": 2.66, "-1": 4.21, "-2": 6.1, "-3": 9.05}, "formation_energy_with_fermi_level_in_mid_gap_eV": 2.66, "growth_for_these_energies": {"favours_the_defect": "most", "chemical_potentials_from_elements_at_0_K_eV": {"Ru": -0.6, "In": -0.41}, "in_equilibrium_with": ["the phases into which the crystal would decompose, in its place", "solid InAs from the Materials Project", "solid RuAs₂ from the Materials Project", "solid AlAs from the Materials Project", "solid Ru₂Al₃ from the Materials Project"]}, "unpaired_electrons": {"+1": 0, "0": 1, "-1": 2, "-2": 3}, "capture_of_a_carrier": {"charge_before": 1, "captures": "electron", "zero_phonon_line_eV": 1.22, "relaxation_energy_eV": 0.19, "mean_phonon_energy_meV": 29, "huang_rhys_factor": 6.5, "classical_barrier_to_nonradiative_capture_eV": 1.39, "emission_peak_if_radiative_eV": 1.03, "emission_width_at_300_K_eV": 0.24}}, "bader_charges": {"method": "Bader's partition of r²SCAN's density in our DFT code, on VASP's structures and spins, in units of e. They are usually much smaller than formal charges.", "by_the_cell's_charge": {"+1": {"guest": 0.17, "atom_that_it_replaces": 0.83, "nearest_neighbours": [{"element": "As", "count": 4, "mean_charge": -1.43, "in_the_perfect_crystal": -1.78}]}, "0": {"guest": 0.16, "atom_that_it_replaces": 0.83, "nearest_neighbours": [{"element": "As", "count": 4, "mean_charge": -1.56, "in_the_perfect_crystal": -1.78}]}, "−1": {"guest": 0.13, "atom_that_it_replaces": 0.83, "nearest_neighbours": [{"element": "As", "count": 4, "mean_charge": -1.69, "in_the_perfect_crystal": -1.78}]}, "−2": {"guest": 0.06, "atom_that_it_replaces": 0.83, "nearest_neighbours": [{"element": "As", "count": 4, "mean_charge": -1.81, "in_the_perfect_crystal": -1.78}]}}}, "second_code": {"method": "Our DFT code repeated the stable states in r²SCAN as single points on VASP's structures and spins, with its own PAW files and its own energies of the elements. It then searched each for a lower electronic state, with the spin free and the atoms held. The structures, the band edges, any change in a larger supercell and any hydrogen-like estimate are taken from the first calculation, so those aren't checked.", "levels_above_valence_band": {"(+1/0)": {"VASP_eV": 0.94, "dft_eV": 0.93, "difference_as_percent_of_the_gap": -0.5}, "(0/−1)": {"VASP_eV": 1.55, "dft_eV": 1.54, "difference_as_percent_of_the_gap": -0.5}, "(−1/−2)": {"VASP_eV": 1.9, "dft_eV": 1.88, "difference_as_percent_of_the_gap": -0.6}}, "formation_energy_from_the_elements_in_mid_gap": {"VASP_eV": 2.48, "dft_eV": 2.46, "difference_as_percent": -0.5}, "search_by_charge": {"+1": "It found no state more than 0.05 eV lower.", "0": "It found no state more than 0.05 eV lower.", "−1": "It found no state more than 0.05 eV lower.", "−2": "It found no state more than 0.05 eV lower."}}, "g0w0": {"method": "Our DFT code ran G₀W₀ from r²SCAN, without spin–orbit coupling, on the host's own cell, with a k-mesh of 3×3×3, and on the defect's closed shells, with the supercell's 48 sites and one k-point. A closed shell's quasiparticle gives the level with the atoms held, and our own code corrects that for the cell's size, taking its charge as a point. VASP's energy of the relaxation that follows is added where an electron leaves, and subtracted where one arrives. A level that takes several electrons at once is the mean of its steps. These levels weren't converged in the cell's size or checked against measurements, and a d or f level can depend strongly on the functional from which G₀W₀ starts.", "host's_gap_eV": 2.34, "levels": {"(+1/0)": {"r²SCAN's_level_as_percent_of_HSE06's_gap": 44, "G₀W₀'s_level_above_its_valence_band_eV": 1.03, "as_percent_of_its_gap": 44, "steps": [{"from_charge": 1, "to_charge": 0, "G₀W₀'s_level_with_the_atoms_held_eV": 1.2, "r²SCAN's_relaxation_energy_eV": 0.19, "change_in_a_larger_supercell_eV": 0.02}]}}}}, "HSE06": {"method": {"name": "HSE06 supercell at one k-point, with the atoms relaxed from where r²SCAN left them after a search in PBEsol, and corrected for its size, with r²SCAN's changes of energy in a larger supercell of 96 atoms", "program": "Our DFT code, after the semilocal runs in VASP 6.6.1, with our own scripts for the search, the relaxations and the size correction", "known_error": "As it's run here, against 33 measured levels of 4d and 5d metals on a site (21 in Si or Ge), this method was 0.12 eV off on average, or 10% of the gap (32% at worst), and mostly too high, where guessing mid-gap is 26% off. Any that it didn't find in the gap (6) count as at its edge. That passed our mark. The tests of the method as it's run here weren't blind: the calculation, and our rules for which values count, were refined after results on those cases had been seen, though nothing was fitted to them."}, "values": {"host_band_gap_eV": 2.15, "stable_charges": [1, 0, -1, -2], "transition_levels": [{"charges": "+1/0", "above_valence_band_eV": 0.8, "below_conduction_band_eV": 1.35}, {"charges": "0/-1", "above_valence_band_eV": 1.42, "below_conduction_band_eV": 0.73}, {"charges": "-1/-2", "above_valence_band_eV": 1.81, "below_conduction_band_eV": 0.34}], "capture_of_a_carrier": {"charge_before": 1, "captures": "electron", "zero_phonon_line_eV": 1.35, "relaxation_energy_eV": 0.21, "mean_phonon_energy_meV": 27, "huang_rhys_factor": 7.6, "classical_barrier_to_nonradiative_capture_eV": 1.58, "emission_peak_if_radiative_eV": 1.14, "emission_width_at_300_K_eV": 0.25}}}, "DD-RSH-CAM": {"method": {"name": "DD-RSH-CAM supercell at one k-point, with the atoms relaxed from where r²SCAN left them after a search in PBEsol, and corrected for its size, with r²SCAN's changes of energy in a larger supercell of 96 atoms", "program": "Our DFT code, after the semilocal runs in VASP 6.6.1, with our own scripts for the search, the relaxations and the size correction", "known_error": "As it's run here, against 31 measured levels of 4d and 5d metals on a site (21 in Si or Ge), this method was 0.17 eV off on average, or 13% of the gap (32% at worst), and mostly too high, where guessing mid-gap is 25% off. Any that it didn't find in the gap (6) count as at its edge. That passed our mark. It gave no value for 2 more. The tests of the method as it's run here weren't blind: the calculation, and our rules for which values count, were refined after results on those cases had been seen, though nothing was fitted to them."}, "values": {"host_band_gap_eV": 2.26, "stable_charges": [1, 0, -1, -2], "transition_levels": [{"charges": "+1/0", "above_valence_band_eV": 0.79, "below_conduction_band_eV": 1.47}, {"charges": "0/-1", "above_valence_band_eV": 1.38, "below_conduction_band_eV": 0.87}, {"charges": "-1/-2", "above_valence_band_eV": 1.76, "below_conduction_band_eV": 0.5}], "capture_of_a_carrier": {"charge_before": -1, "captures": "hole", "zero_phonon_line_eV": 1.38, "relaxation_energy_eV": 0.23, "mean_phonon_energy_meV": 28, "huang_rhys_factor": 8.3, "classical_barrier_to_nonradiative_capture_eV": 1.41, "emission_peak_if_radiative_eV": 1.15, "emission_width_at_300_K_eV": 0.27}}}}, "agreement": "The functionals r²SCAN, HSE06 and DD-RSH-CAM agree that this defect can turn positive (a donor level) or negative (an acceptor level), and that it is stable at a charge of +1, 0, −1 and −2. A level counts here however deep it is, and needn't dope the crystal. Of the levels that can be compared, (0/−1) differs most: r²SCAN, HSE06 and DD-RSH-CAM put it 72%, 66% and 61% of the way up their gaps, and differ by 11% of the gap. These results aren't independent: the hybrids start from r²SCAN's structures and spins, or from each other's, and try no other charge, and r²SCAN takes HSE06's band edges.", "formation_energy_from_the_elements_in_mid_gap": {"about": "The guest comes from its element at 0 K, and any atom that it replaces returns to its own, so no compound limits their chemical potentials. The Fermi level is in the middle of HSE06's gap, and each method has its own lowest charge there. The elements have r²SCAN's structures and magnetic orders in each method, but for weak moments and moves worth under 0.05 eV, and any change that r²SCAN found in a larger supercell is added in each. Unless it's noted otherwise, the r²SCAN and rev-vdW-DF2 values are VASP's, shifted by our DFT code's difference from it on single points in r²SCAN. The HSE06 value comes from the same code and supercells as its levels, with no dispersion forces. The rev-vdW-DF2 value comes from single points in VASP on r²SCAN's structures and spins, at each charge within 0.5 eV of the lowest in r²SCAN. HSE06's and rev-vdW-DF2's formation energies haven't been checked against measurements. HSE06's value rests on elemental Ru, and a hybrid is poorly suited to a metal with partly filled d bands.", "r²SCAN": {"program": "VASP, shifted towards our DFT code", "charge": 0, "energy_eV": 2.46}, "HSE06": {"program": "our DFT code", "charge": 0, "energy_eV": 2.1, "by_charge_with_fermi_level_at_valence_band_top_eV": {"+1": 1.3, "0": 2.1, "−1": 3.52, "−2": 5.33}}, "rev-vdW-DF2": {"program": "VASP, shifted towards our DFT code", "charge": 0, "energy_eV": 2.32}, "agreement": {"on_the_sign": "they agree", "spread_eV": 0.36, "spread_as_percent_of_the_mean_size": 16}}, "explaining_quantities": {"about": "These are for the first supercell, and the charges that came out stable, except those whose energy is only an estimate. Each functional relaxes from the last one's structure, and stops once it's predicted to gain under 8 meV more (16 in r²SCAN, after its first step), so distances may be a few hundredths of an Å off its own minimum, or still the last one's. One k-point can split bonds that should be equal, by as much as 6% for a soft centre in a narrow gap, and so a splitting of that size doesn't show a real distortion. A guest's move off its site may be false too. Orbitals are Kohn–Sham ones at the supercell's one k-point, which misses the band edges, and count from that functional's own valence-band top with no correction for the cell's charge, so they aren't transition levels. The nearest atoms needn't all be bonded.", "host_band_edges_on_r²SCAN's_structure_with_the_mean_potentials_aligned": {"r²SCAN": {"valence_band_top_eV": 0.0, "conduction_band_bottom_eV": 1.87}, "HSE06": {"valence_band_top_eV": -0.21, "conduction_band_bottom_eV": 1.94}}, "host_static_permittivity_in_r²SCAN_principal_values": [11.2, 11.2, 11.2], "r²SCAN": {"moments_and_shares": "within VASP's atomic spheres", "nearest_atoms_of_the_replaced_atom_Å": {"As": [2.61, 2.61, 2.61, 2.61]}, "by_charge": {"+1": {"nearest_atoms_Å": {"As": [2.4, 2.4, 2.41, 2.41]}, "guest_off_its_site_Å": 0.01, "largest_move_of_a_host_atom_Å": 0.22, "the_cell's_moment_μB": 0, "highest_filled_orbital": {"eV": -0.28, "percent_on_the_guest": 55}, "lowest_empty_orbital": {"eV": 0.96, "percent_on_the_guest": 59}}, "0": {"nearest_atoms_Å": {"As": [2.42, 2.42, 2.43, 2.43]}, "guest_off_its_site_Å": 0.09, "largest_move_of_a_host_atom_Å": 0.25, "the_cell's_moment_μB": 1, "moment_on_the_guest_μB": 0.59, "highest_filled_orbital": {"eV": 0.72, "percent_on_the_guest": 57}, "lowest_empty_orbital": {"eV": 1.28, "percent_on_the_guest": 61}}, "-1": {"nearest_atoms_Å": {"As": [2.44, 2.44, 2.44, 2.44]}, "guest_off_its_site_Å": 0.0, "largest_move_of_a_host_atom_Å": 0.2, "the_cell's_moment_μB": 2, "moment_on_the_guest_μB": 1.23, "highest_filled_orbital": {"eV": 1.04, "percent_on_the_guest": 59}, "lowest_empty_orbital": {"eV": 1.51, "percent_on_the_guest": 60}}, "-2": {"nearest_atoms_Å": {"As": [2.46, 2.46, 2.46, 2.46]}, "guest_off_its_site_Å": 0.01, "largest_move_of_a_host_atom_Å": 0.16, "the_cell's_moment_μB": 3, "moment_on_the_guest_μB": 1.81, "highest_filled_orbital": {"eV": 1.31, "percent_on_the_guest": 60}, "lowest_empty_orbital": {"eV": 2.24, "percent_on_the_guest": 54}}}}, "HSE06": {"moments_and_shares": "Hirshfeld's and Voronoi's, in our DFT code", "nearest_atoms_of_the_replaced_atom_Å": {"As": [2.6, 2.6, 2.6, 2.6]}, "by_charge": {"+1": {"nearest_atoms_Å": {"As": [2.38, 2.38, 2.39, 2.39]}, "guest_off_its_site_Å": 0.02, "largest_move_of_a_host_atom_Å": 0.23, "the_cell's_moment_μB": 0, "highest_filled_orbital": {"eV": -0.46, "percent_on_the_guest": 9}, "lowest_empty_orbital": {"eV": 1.34, "percent_on_the_guest": 37}}, "0": {"nearest_atoms_Å": {"As": [2.4, 2.4, 2.42, 2.42]}, "guest_off_its_site_Å": 0.09, "largest_move_of_a_host_atom_Å": 0.26, "the_cell's_moment_μB": 1, "moment_on_the_guest_μB": 0.63, "highest_filled_orbital": {"eV": 0.48, "percent_on_the_guest": 31}, "lowest_empty_orbital": {"eV": 1.68, "percent_on_the_guest": 38}}, "-1": {"nearest_atoms_Å": {"As": [2.44, 2.44, 2.44, 2.44]}, "guest_off_its_site_Å": 0.0, "largest_move_of_a_host_atom_Å": 0.2, "the_cell's_moment_μB": 2, "moment_on_the_guest_μB": 1.33, "highest_filled_orbital": {"eV": 0.81, "percent_on_the_guest": 33}, "lowest_empty_orbital": {"eV": 1.93, "percent_on_the_guest": 38}}, "-2": {"nearest_atoms_Å": {"As": [2.46, 2.47, 2.46, 2.46]}, "guest_off_its_site_Å": 0.0, "largest_move_of_a_host_atom_Å": 0.14, "the_cell's_moment_μB": 3, "moment_on_the_guest_μB": 1.97, "highest_filled_orbital": {"eV": 1.11, "percent_on_the_guest": 36}, "lowest_empty_orbital": {"eV": 2.64, "percent_on_the_guest": 11}}}}, "DD-RSH-CAM": {"moments_and_shares": "Hirshfeld's and Voronoi's, in our DFT code", "nearest_atoms_of_the_replaced_atom_Å": {"As": [2.61, 2.61, 2.61, 2.61]}, "by_charge": {"+1": {"nearest_atoms_Å": {"As": [2.37, 2.37, 2.38, 2.38]}, "guest_off_its_site_Å": 0.02, "largest_move_of_a_host_atom_Å": 0.25, "the_cell's_moment_μB": 0, "highest_filled_orbital": {"eV": -0.49, "percent_on_the_guest": 3}, "lowest_empty_orbital": {"eV": 1.51, "percent_on_the_guest": 36}}, "0": {"nearest_atoms_Å": {"As": [2.4, 2.4, 2.42, 2.42]}, "guest_off_its_site_Å": 0.1, "largest_move_of_a_host_atom_Å": 0.27, "the_cell's_moment_μB": 1, "moment_on_the_guest_μB": 0.75, "highest_filled_orbital": {"eV": 0.35, "percent_on_the_guest": 25}, "lowest_empty_orbital": {"eV": 1.8, "percent_on_the_guest": 37}}, "-1": {"nearest_atoms_Å": {"As": [2.45, 2.45, 2.45, 2.45]}, "guest_off_its_site_Å": 0.0, "largest_move_of_a_host_atom_Å": 0.2, "the_cell's_moment_μB": 2, "moment_on_the_guest_μB": 1.51, "highest_filled_orbital": {"eV": 0.67, "percent_on_the_guest": 28}, "lowest_empty_orbital": {"eV": 2.01, "percent_on_the_guest": 36}}, "-2": {"nearest_atoms_Å": {"As": [2.48, 2.48, 2.48, 2.48]}, "guest_off_its_site_Å": 0.0, "largest_move_of_a_host_atom_Å": 0.13, "the_cell's_moment_μB": 3, "moment_on_the_guest_μB": 2.15, "highest_filled_orbital": {"eV": 0.96, "percent_on_the_guest": 30}, "lowest_empty_orbital": {"eV": 2.75, "percent_on_the_guest": 3}}}}}, "structure": {"host": {"relaxed_in": "r²SCAN", "relaxed_by": "our DFT code", "cell": {"a": 5.781}, "sites": [["In", "1a", 0, 0, 0], ["Al", "3c", 0, 0.5, 0.5], ["As", "4e", 0.2605, 0.2605, 0.2605]], "starting_structure": "an ordered model of a disordered alloy, made by putting other elements into a structure from the Materials Project or the Crystallography Open Database and relaxing it with the learned potential PET-OMat"}, "defect_in_r²SCAN": {"supercell_vectors_Å": [[-5.781, -5.781, 5.781], [-5.781, 5.781, 5.781], [-5.781, 0.0, -11.561]], "the_16_nearest_atoms_from_the_guest_by_charge_Å": {"+1": [["As", 1.39, 1.39, 1.38], ["As", -1.38, 1.39, -1.39], ["As", 1.4, -1.38, -1.39], ["As", -1.4, -1.39, 1.39], ["Al", 0.05, -2.86, 2.86], ["Al", -0.04, -2.86, -2.87], ["Al", -2.87, -2.86, -0.05], ["Al", 2.87, -2.86, 0.05], ["Al", -0.04, 2.87, 2.87], ["Al", -2.87, -0.04, -2.88], ["Al", 2.88, -0.04, 2.87], ["Al", -2.87, 2.88, 0.05], ["Al", -2.87, 0.05, 2.89], ["Al", 0.04, 2.87, -2.88], ["Al", 2.89, 2.88, -0.05], ["Al", 2.88, 0.05, -2.89]], "0": [["As", 1.38, 1.45, 1.35], ["As", -1.39, 1.45, -1.34], ["As", 1.49, -1.26, -1.44], ["As", -1.49, -1.25, 1.45], ["Al", -0.02, -2.73, -2.84], ["Al", 0.01, -2.73, 2.85], ["Al", -2.89, -2.75, 0.0], ["Al", 2.89, -2.75, 0.01], ["Al", -2.87, 0.07, -2.84], ["Al", 2.87, 0.07, 2.85], ["Al", 0.01, 2.92, -2.84], ["Al", -0.02, 2.92, 2.84], ["Al", 2.87, 2.94, -0.03], ["Al", -2.87, 2.94, 0.04], ["Al", 2.92, 0.12, -2.91], ["Al", -2.92, 0.12, 2.92]], "-1": [["As", -1.45, 1.33, -1.44], ["As", 1.44, 1.33, 1.45], ["As", 1.45, -1.33, -1.45], ["As", -1.45, -1.33, 1.45], ["Al", 2.85, 2.81, 0.0], ["Al", -0.01, 2.81, -2.85], ["Al", 0.01, -2.81, -2.85], ["Al", -2.85, 2.81, 0.0], ["Al", 2.85, -2.81, -0.01], ["Al", -0.01, -2.81, 2.85], ["Al", -2.85, -2.81, 0.02], ["Al", 0.01, 2.81, 2.85], ["Al", 2.9, 0.01, 2.91], ["Al", -2.9, 0.0, -2.9], ["Al", 2.91, 0.0, -2.91], ["Al", -2.91, 0.0, 2.91]], "-2": [["As", 1.41, 1.42, 1.42], ["As", 1.42, -1.42, -1.42], ["As", -1.42, -1.42, 1.42], ["As", -1.42, 1.42, -1.41], ["Al", -2.85, 0.04, -2.85], ["Al", 2.85, 0.04, 2.85], ["Al", -0.02, 2.86, -2.84], ["Al", 2.84, 2.86, 0.03], ["Al", 2.85, -0.03, -2.85], ["Al", -2.84, 2.86, -0.02], ["Al", 0.02, 2.86, 2.85], ["Al", -2.85, -0.03, 2.86], ["Al", 2.85, -2.86, -0.04], ["Al", -2.85, -2.86, 0.05], ["Al", 0.04, -2.86, -2.85], ["Al", -0.04, -2.86, 2.86]]}}}, "notes": {"on all the methods": ["Charges from +3 to −3 were calculated, in a supercell of 48 atoms whose images lie 10.0 Å apart. There, at one mean-value k-point, away from Γ, VASP relaxed 49 defect structures with PBEsol, and then, with r²SCAN, the best at each charge that the defect held. A relaxation stops, often at its first step in the second functional, once it is predicted to gain under 4 meV more in the first or 8 meV in the second (16 after its first step), and that gain is counted. One that runs out of steps may have up to 50 meV left. The size correction (after Kumagai and Oba) uses a static permittivity of 11.2. Of the structures in PBEsol, 20 began from random distortions, at charges of +2, +1, 0, −1 and −2. Where PBEsol left other forms near the best there, the lowest few were relaxed in r²SCAN too. That stage found no clearly lower state that is counted.", "Only the nearest neighbours are listed, so longer bonds may be left out.", "Every value leaves out spin–orbit coupling, which in r²SCAN narrows the host's gap by 0.10 eV (5%).", "The host was relaxed with its symmetry kept. On a coarser k-mesh that both codes took, VASP's gap with the supercell's PAW files differs from our DFT code's in HSE06 by +0.001 eV (+0.0%), and in DD-RSH-CAM by +0.015 eV (+0.7%).", "DD-RSH-CAM's share of exact exchange comes from the electronic permittivity in r²SCAN, and wasn't made self-consistent. Fitted to the screening in the random-phase approximation on r²SCAN's bands, its inverse range is 1.19 Å⁻¹.", "The search can still miss a lower structure. In 91 settled defects of a random sample, twelve further random starting structures at each charge that they held lowered the least energy at some Fermi level by over 0.1 eV in 11, in r²SCAN's first supercell. The median of those falls was 0.4 eV (17% of the gap), and the largest 1.9 eV. Counting unstable charges too, 27 of 424 states fell by over 0.1 eV. This record's values include no such further random structures.", "To scale any error here, 0.1 eV is 4.6% of this crystal's gap in HSE06. The tests and other runs of ours that the methods' notes cite mostly used earlier builds of the programs."], "on r²SCAN": ["Aligned by the mean electrostatic potential, HSE06's valence-band top lies 0.21 eV below r²SCAN's, and its conduction-band bottom 0.07 eV above r²SCAN's, whose gap is 1.87 eV with the supercell's settings. Unless it is said below, a deep level stays put while those edges move, so its depth changes by that edge's shift.", "With r²SCAN, VASP also relaxed the states that are stable or nearly so in a larger supercell, of 96 atoms whose images lie 14.2 Å apart, and corrected them likewise. That changed their energies by −0.12 eV at +1, −0.10 eV at 0, −0.03 eV at −1 and −0.11 eV at −2. The results include those changes, while the structures and the relaxation that follows a capture are the first cell's. Any other charge takes the change of the nearest one that was repeated. Counting from the valence-band top, the first cell alone gave (+1/0) at 0.91 eV; (0/−1) at 1.48 eV; (−1/−2) at 1.97 eV.", "At a charge of −1, with two unpaired electrons and 86% of the atoms' spin on one Ru, it has 4 As at 2.44 Å, where In had 4 As at 2.61 Å. At a charge of −2, with three unpaired electrons and 85% of the atoms' spin on one Ru, it has 4 As at 2.46 Å, where In had 4 As at 2.61 Å. At a charge of 0, with one unpaired electron and 78% of the atoms' spin on one Ru, it has 4 As at 2.42 Å, where In had 4 As at 2.61 Å. At a charge of +1, it has 4 As at 2.40 Å, where In had 4 As at 2.61 Å.", "These energies put the crystal 11 meV per atom above its competing phases of other formulas, which is within the functional's error, so it is taken as level with them, which narrows the chemical potentials' range or fixes them.", "At a charge of +1 the defect can capture an electron from the conduction-band bottom, which frees 1.22 eV. The atoms then move, by 2.2 amu^½ Å in mass-weighted distance, and give 0.19 eV to phonons, so the emission peaks at 1.03 eV. Of that relaxation, 0.04 eV is the correction for the cell's size, mostly for the ions' polarisation beyond it. The motion and its forces are only those within the cell. By the forces that set off that motion, the phonons' mean energy is 29 meV, and so the Huang–Rhys factor is 6.5. That makes the band 0.18 eV wide at half its height in the cold, and 0.24 eV at 300 K. The two states' parabolas cross 1.4 eV up, which is the classical barrier to capture without light. Any error in HSE06's gap passes into these energies. Stiff modes rule the phonons' mean energy, so the Huang–Rhys factor is a lower bound. This isn't the light of a transition within Ru's own d or f shells, which wasn't calculated. In our tests of an earlier version of this method in GaN, emission peaks were 0.15 to 0.9 eV too low, or 4 to 26% of its gap.", "Where Ru has a partly filled d or f shell, its levels are less sure, since r²SCAN misplaces such a shell. That near the conduction-band bottom, and at so high a charge, (−1/−2) may not lie in the gap at all, given the error of the correction for the cell's size.", "With the Fermi level at the valence-band top, the formation energy is 2.78 eV at a charge of +3. By these runs that charge is never stable, and in a larger cell the defect may not keep it.", "The size correction reaches 1.6 eV in the first supercell, so the energy at a charge of −3 is less sure.", "The chemical potentials rest on energies at 0 K in r²SCAN, by our DFT code, of the elements, the host and any competing phases, each relaxed within its symmetry and searched for lower magnetic states in small cells. Those phases were picked from lists of known and predicted crystals by earlier calculations and learned potentials' estimates, so one may have been missed. Unmeasured cells that seem to be only the host with a little of the guest weren't counted."], "on HSE06": ["Our DFT code then relaxed the perfect cell and seven of the defect's structures in HSE06, on the same lattice. The perfect cell's atoms moved by up to 0.01 Å, which gained 0.00 eV, and the defect's structures were given the same moves beforehand. The valence-band top and the gap of 2.15 eV are HSE06's by our DFT code for the crystal's own cell, whose atoms were relaxed likewise, but on a k-mesh and with its symmetry kept. That hardly changed the gap.", "At each structure's end our DFT code searched for a lower electronic state, with the net spin free. The atoms were held in that search, so it can miss a state that is lower only once they have moved. For the states that count it found none more than 0.03 eV lower.", "With r²SCAN, VASP also relaxed the states that are stable or nearly so in a larger supercell, of 96 atoms whose images lie 14.2 Å apart, and corrected them likewise. That changed their energies by −0.12 eV at +1, −0.10 eV at 0, −0.03 eV at −1 and −0.11 eV at −2. HSE06 wasn't run in that cell, and its energies at those charges are given the same changes. Any other charge takes the change of the nearest one that was repeated.", "As the Fermi level rises through the gap, the defect's charge goes from +1 to 0, then −1, then −2. (+1/0) lies 0.80 eV above the valence-band top and 1.35 eV below the conduction-band bottom. (0/−1) lies 1.42 eV above the valence-band top and 0.73 eV below the conduction-band bottom. (−1/−2) lies 1.81 eV above the valence-band top and 0.34 eV below the conduction-band bottom.", "Counting from the valence-band top, the study from r²SCAN's energies, in the same gap, has (+1/0) at 0.94 eV; (0/−1) at 1.55 eV; (−1/−2) at 1.90 eV.", "At a charge of −1, with two unpaired electrons and 67% of the atoms' spin on one Ru, it has 4 As at 2.44 Å, where In had 4 As at 2.60 Å. At a charge of 0, with one unpaired electron and 63% of the atoms' spin on one Ru, it has 4 As at 2.41 Å, where In had 4 As at 2.60 Å. At a charge of −2, with three unpaired electrons and 66% of the atoms' spin on one Ru, it has 4 As at 2.46 Å, where In had 4 As at 2.60 Å. At a charge of +1, it has 4 As at 2.39 Å, where In had 4 As at 2.60 Å.", "The defect's own relaxation in HSE06 gained 0.01 eV at +3, 0.01 eV at +2, 0.01 eV at +1, 0.01 eV at 0, 0.01 eV at −1, 0.01 eV at −2 and 0.01 eV at −3.", "At a charge of +1 the defect can capture an electron from the conduction-band bottom, which frees 1.35 eV. The atoms then move, by 2.5 amu^½ Å in mass-weighted distance, and give 0.21 eV to phonons, so the emission peaks at 1.14 eV. Of that relaxation, 0.04 eV is the correction for the cell's size, mostly for the ions' polarisation beyond it. The motion and its forces are only those within the cell. By the forces that set off that motion, the phonons' mean energy is 27 meV, and so the Huang–Rhys factor is 7.6. That makes the band 0.18 eV wide at half its height in the cold, and 0.25 eV at 300 K. The two states' parabolas cross 1.6 eV up, which is the classical barrier to capture without light. Any error in HSE06's gap passes into these energies. Stiff modes rule the phonons' mean energy, so the Huang–Rhys factor is a lower bound. This isn't the light of a transition within Ru's own d or f shells, which wasn't calculated. This hybrid's light, as it's calculated here, wasn't checked against measurement.", "Where Ru has a partly filled d or f shell, its levels are less sure, since its starting structures and spins come from semilocal functionals, and a hybrid too can misplace such a shell."], "on DD-RSH-CAM": ["Our DFT code then relaxed the perfect cell and seven of the defect's structures in DD-RSH-CAM, on the same lattice. The perfect cell's atoms hardly moved. The valence-band top and the gap of 2.26 eV are DD-RSH-CAM's by our DFT code for the crystal's own cell, whose atoms were relaxed likewise, but on a k-mesh and with its symmetry kept. That hardly changed the gap. DD-RSH-CAM's share of exact exchange falls from 100% at short range to 11% at long range, which is the inverse of the crystal's electronic permittivity, and is half way between at 0.4 Å.", "At each structure's end our DFT code searched for a lower electronic state, with the net spin free. The atoms were held in that search, so it can miss a state that is lower only once they have moved. For the states that count it found none more than 0.03 eV lower.", "With r²SCAN, VASP also relaxed the states that are stable or nearly so in a larger supercell, of 96 atoms whose images lie 14.2 Å apart, and corrected them likewise. That changed their energies by −0.12 eV at +1, −0.10 eV at 0, −0.03 eV at −1 and −0.11 eV at −2. DD-RSH-CAM wasn't run in that cell, and its energies at those charges are given the same changes. Any other charge takes the change of the nearest one that was repeated.", "As the Fermi level rises through the gap, the defect's charge goes from +1 to 0, then −1, then −2. (+1/0) lies 0.79 eV above the valence-band top and 1.47 eV below the conduction-band bottom. (0/−1) lies 1.38 eV above the valence-band top and 0.87 eV below the conduction-band bottom. (−1/−2) lies 1.76 eV above the valence-band top and 0.50 eV below the conduction-band bottom.", "Counting from the valence-band top, the study from r²SCAN's energies, in HSE06's gap of 2.2 eV, has (+1/0) at 0.94 eV; (0/−1) at 1.55 eV; (−1/−2) at 1.90 eV. That puts (+1/0) 1.22 eV, (0/−1) 0.60 eV and (−1/−2) 0.26 eV below HSE06's conduction-band bottom.", "At a charge of −1, with two unpaired electrons and 75% of the atoms' spin on one Ru, it has 4 As at 2.45 Å, where In had 4 As at 2.61 Å. At a charge of 0, with one unpaired electron and 74% of the atoms' spin on one Ru, it has 4 As at 2.41 Å, where In had 4 As at 2.61 Å. At a charge of −2, with three unpaired electrons and 72% of the atoms' spin on one Ru, it has 4 As at 2.48 Å, where In had 4 As at 2.61 Å. At a charge of +1, it has 4 As at 2.38 Å, where In had 4 As at 2.61 Å.", "In DD-RSH-CAM some of the charge is in a band at a charge of −3, so that state is left out.", "The defect's own relaxation in DD-RSH-CAM gained 0.02 eV at +3, 0.02 eV at +2, 0.01 eV at +1, 0.01 eV at 0, 0.01 eV at −1 and 0.02 eV at −2.", "At a charge of −1 the defect can capture a hole from the valence-band top, which frees 1.38 eV. The atoms then move, by 2.8 amu^½ Å in mass-weighted distance, and give 0.23 eV to phonons, so the emission peaks at 1.15 eV. Of that relaxation, 0.04 eV is the correction for the cell's size, mostly for the ions' polarisation beyond it. The motion and its forces are only those within the cell. By the forces that set off that motion, the phonons' mean energy is 28 meV, and so the Huang–Rhys factor is 8.3. That makes the band 0.19 eV wide at half its height in the cold, and 0.27 eV at 300 K. The two states' parabolas cross 1.4 eV up, which is the classical barrier to capture without light. Any error in DD-RSH-CAM's gap passes into these energies. Stiff modes rule the phonons' mean energy, so the Huang–Rhys factor is a lower bound. This isn't the light of a transition within Ru's own d or f shells, which wasn't calculated. This hybrid's light, as it's calculated here, wasn't checked against measurement.", "Where Ru has a partly filled d or f shell, its levels are less sure, since its starting structures and spins come from semilocal functionals, and a hybrid too can misplace such a shell."]}, "run_times": ["HSE06 single point, with a search for lower states, in our DFT code, 2 runs (48 atoms): 190 to 572 s each on 8 vCPUs (AMD EPYC, Intel Xeon).", "HSE06 relaxation, with a search for lower states, in our DFT code, 8 runs (48 atoms): 118 to 1,670 s each on 8 vCPUs (AMD EPYC, Intel Xeon).", "HSE06 band edges of the host in our DFT code, 2 runs (8 atoms): 23 to 24 s each on 16 vCPUs (Intel Xeon).", "HSE06 relaxation of the host's own cell in our DFT code (8 atoms): 13 s on 8 vCPUs (AMD EPYC).", "DD-RSH-CAM single point, with a search for lower states, in our DFT code, 2 runs (48 atoms): 425 to 433 s each on 8 vCPUs (Intel Xeon).", "DD-RSH-CAM relaxation, with a search for lower states, in our DFT code, 8 runs (48 atoms): 200 to 2,425 s each on 8 vCPUs (AMD EPYC, Intel Xeon).", "DD-RSH-CAM band edges of the host in our DFT code, 2 runs (8 atoms): 14 to 15 s each on 16 vCPUs (AMD EPYC).", "DD-RSH-CAM relaxation of the host's own cell in our DFT code (8 atoms): 19 s on 8 vCPUs (AMD EPYC).", "HSE06 single point of a reference in our DFT code, 2 runs (1 to 2 atoms): 24 to 35 s each on 8 vCPUs (AMD EPYC).", "r²SCAN single point, with a search for lower states, in our DFT code, 5 runs (48 atoms): 49 to 105 s each on 8 vCPUs (AMD EPYC, Intel Xeon).", "r²SCAN single point of a reference in our DFT code, 2 runs (1 to 2 atoms): 6 to 12 s each on 8 vCPUs (AMD EPYC, Intel Xeon).", "G₀W₀ of the host in our DFT code (8 atoms): 15 s on 16 vCPUs (AMD EPYC).", "G₀W₀ of a doped supercell in our DFT code (48 atoms): 64 s on 16 vCPUs (AMD EPYC)."]}